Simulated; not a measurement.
{"formula": "Sc2Pd2Ge", "space_group": "C2/c", "property": "optical response and colour of a metal", "method": {"name": "r²SCAN", "program": "dft", "known_error": "In our tests on 21 metals, its reflectance near 633 nm missed the measured one by 4 percentage points in the median, but by 19 to 28 in copper, TiN and AuAl₂, and in an earlier test by 38 in VN."}, "notes": ["The spectrum is that of independent particles, without local fields or spin–orbit coupling. The free electrons' damping isn't calculated, but taken as 0.1 eV. The transitions between bands are smeared by 0.1 eV, and their lifetimes, which would smooth peaks and dips, are left out.", "A reflectance is a flat surface's at normal incidence, and the colour is that of its mirror reflection in daylight. They and ε are means over polarisations. The film is free-standing and has that mean ε, and the sunlight is AM1.5G. The sphere is far smaller than the wavelength, and a value for a range is a mean over photon energy. The dip is the lowest clear local minimum from 390 to 750 nm, and its place is only rough.", "The lowest plasmon is taken as the first energy at which ε₁ rises through zero with an ε₂ under 2, or under 5 if that zero is sharp. The strongest peak of energy loss can lie far higher. Over 8 eV ε₁ often grazes zero, so the plasmon can be many eV wide, and another zero could have counted. Its energy hasn't been tested against measurement."], "values": {"unscreened_plasma_energy_of_free_electrons_eV": 2.32, "least_unscreened_plasma_energy_over_polarisations_eV": 2.02, "polarisation_of_plasmon_and_onset": "in the direction in which the crystal conducts best", "lowest_plasmon_eV": 13.76, "interband_onset_eV": null, "reflectance_percent": {"450 nm": 43, "550 nm": 49, "633 nm": 55, "650 nm": 56}, "permittivity_at_633_nm": {"ε1": -2.7, "ε2": 18}, "dip_in_reflectance": {"wavelength_nm": 430, "reflectance_percent": 42}, "interband_ε2": {"0.5 eV": 51, "0.75 eV": 41, "1 eV": 38, "1.25 eV": 35, "1.5 eV": 27, "2 eV": 17, "3 eV": 12, "5 eV": 9.5}, "plasmonic_quality_−ε1/ε2_at_633_nm": 0.15, "colour_CIELAB": {"L*": 76, "a*": 3, "b*": 7, "C*": 7}, "sunlight_absorbed_by_an_opaque_piece_percent": 45, "daylight_through_a_10_nm_film_percent": 30, "width_of_hyperbolic_range_eV": 0.0, "absorption_of_a_small_sphere_in_water_um2_per_um3": {"400 to 700 nm": 17, "700 to 1350 nm": 4.8}, "mean_interband_ε2_from_800_to_2500_nm": 38}, "structure": {"cell": {"a": 9.147, "b": 5.829, "c": 7.054, "beta": 110.22}, "sites": [["Sc", "8f", 0.1649, 0.11, 0.1583], ["Pd", "8f", 0.1142, 0.373, 0.4623], ["Ge", "4e", 0, 0.7342, 0.25]], "relaxed_in": "r²SCAN", "starting_structure": "a calculated one from the Alexandria database"}, "ground_state": {"method": "r²SCAN", "program": "dft", "energy_above_hull_meV_per_atom": 40, "magnetic_order": "none"}, "notes_on_the_results": {"notes": ["The free electrons' plasma energy is 2.32 eV (2.7 at 28° from a, 2.2 along b and 2.0 at 48° from c). The plasmon is given for light polarised in the direction in which the crystal conducts best. That polarisation's ε₁ first rises through zero at 0.56 eV, but with an ε₂ of 42 that is too damped to count as a plasmon. The lowest zero that is sharp, or has little loss, is the plasmon at 13.76 eV.", "For light polarised in the direction in which the crystal conducts best, the ε₂ of the transitions between bands is already over 1 at 0.3 eV, the lowest energy that is looked at, so no onset is given. A clear window, in which it stays under 1 just above the plasmon, is looked for only where the plasmon lies under 5 eV.", "At 633 nm, depending on the polarisation, the reflectance runs from 53 to 57%, a contrast of 3 points by the unrounded values.", "The absorption of a small sphere of it in water has no strong, clear peak between 0.5 and 5 eV, but rises to 55 μm² per μm³ by 5 eV. The sphere's plasmon needs ε₁ near −3.5 and a small ε₂.", "From 1.02 eV to 1.75 eV, ε₁ is negative for one polarisation and positive for another, and that is the widest of several such stretches. But to count as hyperbolic it has to be larger in size than ε₂ in both, and no such range is 0.05 eV wide. Within that stretch it comes nearest at 1.38 eV, where ε is −5.9 + 30i along b and 6.2 + 33i at 50° from a."]}, "run_times": {"this_property": ["r²SCAN single point with independent-particle optics (10 atoms, 384 k-points, 167 bands, k·p interpolation between the k-points): 56 s on 16 vCPUs (AMD EPYC)."]}}